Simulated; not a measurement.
{"formula": "CaY5", "space_group": "Cm", "property": "plasma frequency and Fermi velocity", "method": {"name": "r²SCAN", "program": "The DFT code and BoltzTraP2 26.3.1", "known_error": "In our tests on 28 metals, its plasma frequencies missed the measured ones by 13% in the median and were mostly too high, most of all in the magnets Fe and FeSn, at 1.7 and 2.6 times the measured."}, "notes": ["BoltzTraP2 interpolated the bands from 396 irreducible k-points. The sums over the Fermi surface are at 300 K, without spin–orbit coupling. The plasma frequency is Drude's, unscreened. All electrons are taken to have one mean free path λ, which isn't calculated. Correlations that make electrons heavier are left out.", "These are the figures of the magnetic order that is given, and can change much with that order.", "The remaining notes are on the crystal's structure and ground state.", "r²SCAN can give a metal moments that are too large, or that the real one lacks, and can choose the wrong order."], "values": {"plasma_frequency_eV": 1.78, "rms_fermi_velocity_1e5_m_per_s": 2.22, "resistivity_times_mean_free_path_1e-16_ohm_m2": 36.7, "lowest_plasma_frequency_eV": 0.87, "highest_plasma_frequency_eV": 2.29, "resistivity_times_mean_free_path_along_best_axis_1e-16_ohm_m2": 23.1, "resistivity_times_mean_free_path_along_worst_axis_1e-16_ohm_m2": 124}, "structure": {"cell": {"a": 13.437, "b": 3.665, "c": 8.693, "beta": 104.65}, "sites": [["Ca", "2a", 0, 0, 0], ["Y", "2a", 0.0582, 0, 0.6062], ["Y", "2a", 0.3312, 0, 0.6642], ["Y", "2a", 0.3876, 0, 0.2827], ["Y", "2a", 0.6687, 0, 0.3364], ["Y", "2a", 0.7249, 0, 0.9411]], "relaxed_in": "r²SCAN", "starting_structure": "a calculated one from the Alexandria database"}, "ground_state": {"method": "r²SCAN", "program": "dft", "energy_above_hull_meV_per_atom": 40, "magnetic_order": "antiferromagnetic"}, "notes_on_the_results": {"notes": ["The plasma frequency is 2.29 eV along b, 1.87 at 25° from the normal to the ab plane and 0.87 at 3° from [10−1], with a root mean square of 1.78. On their own k-mesh, these sums have 0.85 states per eV and atom at the Fermi level.", "The resistivity times λ is 23.1 × 10⁻¹⁶ Ω m² along b, 32.7 at 25° from the normal to the ab plane and 124 at 3° from [10−1], with a harmonic mean of 36.7."]}, "run_times": {"this_property": ["r²SCAN single point with band energies, 5 runs (12 atoms, 240 k-points, spin-polarised): from 66 s (bands at 64 k-points) to 1.9 min (bands at 320 k-points) on 16 vCPUs (AMD EPYC), summing to 7.8 min.", "BoltzTraP2, band interpolation and Boltzmann transport, 3 runs (12 atoms, 20 bands): from 5 s (143 irreducible k-points) to 6 s (64 irreducible k-points) on 4 vCPUs (AMD EPYC), summing to 16 s.", "Together these used 2.1 vCPU-hours."]}}